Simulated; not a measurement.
{"formula": "ScTaIr2", "space_group": "Pm", "property": "Mössbauer parameters", "of": {"nucleus": "193Ir"}, "method": {"name": "r²SCAN", "program": "dft", "known_error": "These runs use's own PAW data, which differ from the ground state's."}, "notes": ["Spin–orbit coupling is left out, which can move the gradients at and beside Ta and Ir. In our tests it moved some heavy elements' by next to nothing, and Bi's in Bi₂Se₃ by over half."], "values": {"sites": {"Ir1": {"isomer_shift_mm_per_s": 1.37, "quadrupole_splitting_mm_per_s": 2.67, "Vzz_1e21_V_per_m2": 17.2, "asymmetry": 0.19, "Vzz_axis": "at 19° to its shortest bond (to Sc)"}, "Ir2": {"isomer_shift_mm_per_s": 1.35, "quadrupole_splitting_mm_per_s": 1.88, "Vzz_1e21_V_per_m2": 12.1, "asymmetry": 0.28, "Vzz_axis": "along b"}}, "mean_isomer_shift_mm_per_s": 1.36}, "structure": {"cell": {"a": 2.971, "b": 4.578, "c": 4.856, "beta": 95.19}, "sites": [["Sc", "1a", 0, 0, 0], ["Ta", "1b", 0.103, 0.5, 0.5605], ["Ir", "1a", 0.5811, 0, 0.4763], ["Ir", "1b", 0.4983, 0.5, 0.0709]], "relaxed_in": "r²SCAN", "starting_structure": "a calculated one from the Alexandria database"}, "ground_state": {"method": "r²SCAN", "program": "dft", "energy_above_hull_meV_per_atom": 85, "magnetic_order": "none"}, "notes_on_the_results": {"notes": ["The parameters are for atoms at rest. Velocities are for the γ ray of 73 keV. The splitting has the sign of eQVzz, for the ground level's tabulated quadrupole moment Q of +751 mb (Stone, IAEA, INDC(NDS)-0833, 2021). A site's number counts its element's sites in the structure's order.", "By Löwdin's projections in the DFT code, Ir1's d orbitals hold 8.02 electrons, and dxy + dx²−y² − (dxz + dyz)/2 − dz² is −0.20, with z along the axis of Vzz; Ir2's d orbitals hold 8.02 electrons, and dxy + dx²−y² − (dxz + dyz)/2 − dz² is −0.14, with z along the axis of Vzz. These counts move charge from anions to cations, so they compare only between sites with like neighbours, and to about 0.03 electron. A positive imbalance makes Vzz more positive, but uneven p orbitals, which aren't counted, often outweigh it.", "The isomer shift is against Ir metal, from the density at the nucleus by a straight line that is fitted to the measured shifts of 7 sites. So few sites make the known error itself unsure, and five of them are complex ions, which we calculated in salts of our own choice."]}, "run_times": {"this_property": ["r²SCAN single point with electric field gradients (4 atoms, 15,232 k-points): 1.9 min on 16 vCPUs (Intel Xeon).", "r²SCAN single point with electric field gradients on a coarser k-mesh as a check (4 atoms, 6,006 k-points): 2.9 min on 4 vCPUs (Intel Xeon).", "r²SCAN single point (4 atoms, 3,168 k-points): 38 s on 16 vCPUs (Intel Xeon).", "Together these used 51 vCPU-minutes."]}}